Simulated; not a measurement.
{"formula": "OsBr4", "space_group": "Pbca", "property": "surface energy and band edges", "of": {"face": "(0 1 0)", "termination": "Br, with Br at 0.09 Å and Os at 1.49 Å beneath it as cut"}, "method": {"name": "r²SCAN+rVV10 on a slab, with HSE06 for the band edges that are marked so", "program": "dft", "known_error": "Magnets with a gap are untested, and on ten faces of other crystals ionisation energies were on average 0.8 eV too low in r²SCAN and 0.4 eV off in HSE06, and up to 1.7 and 1.1 too low."}, "notes": ["The slab was started in the crystal's magnetic order, and no other was tried at the face.", "Layers, chains or molecules can stay where the learned potential left them, with forces under the limit, so the outer atoms' moves are unsure.", "The moments are sizes, for each element's outermost atoms, however deep those lie. Each is within a sphere whose radius is about 0.4 of its atom's shortest bond, so a change in that bond at the face changes the value by that alone.", "The cut breaks no bond between nearest neighbours.", "The slab's atoms weren't shaken in DFT, so any distortion that orders the orbitals at the face may have been missed. In our tests with a U on six faces whose ions have a choice of orbitals, shaking lowered two surface energies, by 12 and 23%.", "The slab is bare and stoichiometric. A learned potential (PET-OMat) chose its cut and starting positions, from which r²SCAN+rVV10 relaxed it, with its middle held. A reconstruction may have been missed.", "The remaining notes are on the crystal's structure and ground state.", "A real form can lie above another if it is made at high pressure or temperature. DFT can also misrank two forms, as r²SCAN puts rutile above anatase, and hcp Co above bcc.", "The ground state's band edges weren't searched for again with spin–orbit coupling, so its gap with that may be too wide. The ground state's two gaps alone don't show whether spin–orbit coupling has inverted the bands.", "Without a U, the gap in r²SCAN+rVV10 of a compound with moments on an open d shell can be several times too narrow.", "The magnetic orders were compared without spin–orbit coupling, which is strong on Os, and can change which is lowest.", "r²SCAN+rVV10 can choose the wrong magnetic order, or give one to a crystal that really has none."], "caution": "Some of these results are doubtful; see the notes after them.", "values": {"surface_energy_J_per_m2": 0.16, "ionisation_energy_eV": 6.16, "electron_affinity_eV": 5.98, "ionisation_energy_hse06_eV": 6.68, "electron_affinity_hse06_eV": 5.72, "gap_at_face_eV": 0.18, "tensile_surface_stress_averaged_over_directions_N_per_m": 0.0, "outer_atoms_move_out_from_slab_middle_A": {"Br": -0.01}, "moment_within_spheres_of_topmost_atoms_μB": {"Os": 1.09}, "their_moment_within_spheres_in_the_crystal_μB": {"Os": 1.07}}, "structure": {"cell": {"a": 6.308, "b": 12.013, "c": 14.589}, "sites": [["Os", "8c", 0.0887, 0.1318, 0.1819], ["Br", "8c", 0.0583, 0.7539, 0.4294], ["Br", "8c", 0.0749, 0.7447, 0.1889], ["Br", "8c", 0.2364, 0.5146, 0.3096], ["Br", "8c", 0.2457, 0.0075, 0.0693]], "relaxed_in": "r²SCAN+rVV10", "starting_structure": "a calculated one from the Materials Project", "slab": {"atoms": 80, "thickness_A": 24.0, "surface_cell": {"a": 6.31, "b": 14.59, "gamma": 90.0}}}, "ground_state": {"method": "r²SCAN+rVV10", "program": "dft", "energy_above_hull_meV_per_atom": 32, "magnetic_order": "antiferromagnetic"}, "notes_on_the_results": {"notes": ["The values leave out spin–orbit coupling, which takes the crystal's gap from 0.18 to 0.17 eV, and can move both band edges. If it inverts the bands, the real face may have states that cross the gap.", "Another cut of this face gives 0.16 J/m².", "The remaining notes are on the crystal's structure and ground state.", "The crystal lies 32 meV per atom above another structure of this formula, one built by analogy with a form of OsCl₄, in space group Cmmm.", "By the formula's charges, its Os has four 5d electrons, and in an octahedron spin–orbit coupling usually leaves such an ion with no moment (J = 0). So the real crystal may well have no moments on Os, and no order of them. In our tests K₂OsBr₆ and Ba₂YIrO₆ kept their moments even with the coupling, though both are really non-magnetic (Warzanowski et al., doi:10.1103/PhysRevB.108.125120, 2023; and Hammerath et al., arXiv:1707.06027, 2017)."]}, "run_times": {"this_property": ["The learned potential PET-OMat, first guess at the structure, which DFT may not use (40 atoms): 11 s on 4 vCPUs (Intel Xeon).", "The learned potential PET-OMat, screening and relaxations of candidate slabs, 5 runs: from 58 s (at most 96 atoms, 1 face) to 9.7 min (at most 200 atoms, 5 faces) on 16 vCPUs, summing to 21 min.", "r²SCAN+rVV10 relaxation in a fixed cell, 10 runs (spin-polarised, cell with vacuum): from 55 s (40 atoms, 8 k-points, 5 steps) to 10 min (80 atoms, 8 k-points, 8 steps) on 16 vCPUs, summing to 37 min.", "r²SCAN+rVV10 relaxation in a fixed cell (120 atoms, 8 k-points, spin-polarised, cell with vacuum, 4 steps): 4.3 min on 32 vCPUs (AMD EPYC).", "r²SCAN+rVV10 single point, 19 runs (spin-polarised): from 21 s (40 atoms, 6 k-points, cell with vacuum) to 20 min (120 atoms, 10 k-points, cell with vacuum) on 16 vCPUs, summing to 64 min.", "r²SCAN+rVV10 single point with band energies, 7 runs (spin-polarised): from 14 s (40 atoms, 8 k-points, bands at 1 k-point) to 15 min (120 atoms, 10 k-points, bands at 11 k-points, cell with vacuum) on 16 vCPUs, summing to 41 min.", "HSE06 single point with band energies, 5 runs (40 atoms, 6 k-points, spin-polarised): from 62 s (bands at 1 k-point) to 2.7 min (bands at 8 k-points) on 32 vCPUs, summing to 9.1 min.", "PBEsol+U single point, 2 runs (40 atoms, 4 k-points, spin-polarised): 18 to 40 s each on 4 vCPUs (AMD EPYC).", "PBEsol+U search for the lowest filling of the orbitals (40 atoms, 4 k-points, spin-polarised, light settings): 7.1 min on 4 vCPUs (AMD EPYC).", "HSE06 single point, 5 runs (spin-polarised, cell with vacuum): from 5.3 min (40 atoms, 6 k-points) to 25 min (40 atoms, 8 k-points) on 16 vCPUs, summing to 72 min.", "Together these used 70 vCPU-hours.", "These runs were for 5 cuts of its faces together."]}}